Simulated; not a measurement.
{"formula": "Sr2ZrTiO6", "space_group": "Fm-3m", "property": "band gap under pressure", "method": {"name": "r²SCAN, from cells of slightly less and more volume with the shape and atoms relaxed, at 0 K", "program": "dft", "known_error": "In our tests of r²SCAN on nine mostly stiff crystals without moments, the gap's dE/d ln V was on average 1.0 eV from the measured one and its dE/dP 7 meV per GPa, though a soft crystal's error per GPa can be many times that."}, "notes": ["The remaining notes are on the crystal's structure and ground state.", "The gap in r²SCAN is typically 20 to 30% too narrow, by our tests."], "values": {"gap_slope_with_pressure_meV_per_GPa": 15.9, "gap_slope_with_log_volume_eV": -2.83, "least_direct_gap_slope_with_log_volume_eV": -2.83, "hydrostatic_bulk_modulus_GPa": 178}, "structure": {"cell": {"a": 8.049}, "sites": [["Sr", "8c", 0.25, 0.25, 0.25], ["Zr", "4a", 0, 0, 0], ["Ti", "4b", 0.5, 0.5, 0.5], ["O", "24e", 0.2574, 0, 0]], "relaxed_in": "r²SCAN", "starting_structure": "a calculated one from the Materials Project"}, "ground_state": {"method": "r²SCAN", "program": "dft", "energy_above_hull_meV_per_atom": 27, "band_gap_eV": 2.91, "magnetic_order": "none"}, "notes_on_the_results": {"notes": ["With 2% less and more volume (steps of 0.02 in ln V), and the shape and atoms relaxed, the pressure changes by +3.70 and −3.40 GPa, which is a bulk modulus of 178 GPa.", "The r²SCAN gap changes by +56 meV when squeezed and by −57 meV when stretched, so dE/d ln V is −2.83 eV and dE/dP is 15.9 meV per GPa.", "The gap stays direct, so the least direct gap has nearly the same slope.", "The remaining notes are on the crystal's structure and ground state.", "Another structure of this formula, one from the Materials Project in space group I4/m, lies 13 meV per atom below the crystal."]}, "run_times": {"this_property": ["r²SCAN relaxation in a fixed cell, 3 runs (10 atoms, 7×7×7 k-mesh): from 8 s (1 step) to 12 s (3 steps) on 4 vCPUs (Intel Xeon), summing to 32 s.", "r²SCAN single point with band energies, 3 runs (10 atoms, 4×4×4 k-mesh, bands at 22 k-points): 6 s each on 4 vCPUs (Intel Xeon), summing to 18 s.", "Together these used 3.3 vCPU-minutes."]}}